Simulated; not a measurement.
{"title": "Electromigration barriers: the Ru adatom on RuAl(111)", "crystal": {"formula": "RuAl", "structure": "CsCl type", "space group": "Pm-3m (221)", "r²SCAN conventional cell's edges in Å, and its angles": [2.983, 2.983, 2.983, 90.0, 90.0, 90.0]}, "face": "An ideal cut, bare and relaxed, with no search for a reconstruction or segregation. It has Al outermost. Of this plane's 2 ideal cuts it's the lowest in r²SCAN, at the exact composition. Those cuts are all between whole layers. A face with only part of its top layer wasn't among them, and can be lower.", "method": "Plane-wave PAW DFT, in a periodic slab of 99 atoms, 8.4 Å thick, with its lowest layers held, about 15 Å of vacuum and a dipole correction, at the perfect crystal's lattice at 0 K, with no spin–orbit coupling or zero-point energy. The learned potential PET-MAD proposed the starting structures, and gives none of the values. Structures and vibrations are r²SCAN's, without spin, with 0.25 eV of Gaussian smearing and k-points about 0.25 Å⁻¹ apart. Energies are single points on an interpolated mesh that is twice as fine, extrapolated from 0.15 eV of smearing to none, each with a search for lower electronic and magnetic states at 0.29 Å⁻¹. PBEsol and RPBE take those structures, scaled to their own volumes of the crystal. The smooth cutoff's middle is 450 eV in r²SCAN and 360 eV in the others.", "lab_check": "This method missed its lab check. The main method differed from 11 measured barriers of a metal's own adatom, on faces of Al, Cu, Ir, Rh and W, by 22% on average (9 too high), and gave no value for 1 more. Our limit for passing is 20%. Vacancies, formation energies and compounds' faces are unchecked.", "our_tests": "In r²SCAN, on pure metals, larger slabs moved 47 defects' easiest barriers on average by 5% of their mean size (0.29 eV at most, and 8 by over 10%), their formation energies by 10% (0.22 eV, and 22), and 39 activation energies by 4% (0.28 eV, and 7). Denser k-points moved barriers and activation energies by under 1% on average, and δD's prefactor by up to twofold. Compounds' faces weren't tested so. A search can miss a lower form or route. ", "about": "As this defect travels it carries 1 Ru atom with it. A migration barrier is the highest saddle of the lowest route found on which the defect advances without end, over the lowest form that has the same atoms, which needn't lie on that route. How much it carries depends on its number too, so the activation energy adds its formation energy, with atoms taken from or given to the bulk. That is an effective energy at 300 °C, with the chemical potentials that the bulk's single defects set at the exact composition. δD is its number per area in equilibrium, with its vibrations' entropy, times its diffusion coefficient and an atom's volume, on a terrace with no steps or thermal expansion. Neither δD nor the activation energy is given where it forms for under 0.15 eV in this slab, since a face with so cheap a defect wouldn't stay as it was cut. Rates are from classical harmonic transition-state theory, with the forms in equilibrium with each other, and are poor for barriers under about 0.15 eV. All methods use r²SCAN's vibrations of all the free atoms, in which any mode under 0.5 THz counts as that, but for a saddle's unstable one. Diffusion is that of a walk on the listed hops. A hop with no prefactor of its own takes that of r²SCAN's limiting one, and a form with no vibrations of its own takes the entropy of r²SCAN's lowest. The walk's count of parallel paths can be threefold off. The temperatures stand for a working chip, an accelerated test and the hottest step in making its wiring, at zero pressure. The current's force isn't calculated here. Lengths are in Å, volumes in Å³, charges in e and moments in μB. Bader charges are rough, and are left out where the program found their basins unstable.", "search": {"about": "The potential tried the extra atom's hops, alone and in exchange with a neighbour. The defect could have at most two further misplaced atoms or empty sites, within about 5 Å, and no deeper than 1.6 Å. It sought no saddle over 7 eV. r²SCAN screened the likely hops by single points, and refined the lowest routes by climbing-image elastic bands.", "on the potential": {"forms": 4, "elastic bands": 21}, "in r²SCAN": {"single points": 7, "relaxations": 2, "elastic bands": 1}}, "supercell": [[12.6559, 0.0, 0.0], [6.328, 10.9604, 0.0], [0.0, 0.0, 24.0]], "top layers of the clean face, in r²SCAN": {"Al": {"mean Bader charge": 1.74}, "Ru": {"mean Bader charge": -2.3}}, "forms, with energies over each method's lowest": [{"form": 1, "energy, eV": {"r²SCAN": 0.0, "PBEsol": 0.0, "RPBE": 0.0}, "in r²SCAN": {"parts": [{"part": "Ru adatom", "height over the top": 0.57, "straight beneath": "Al, 2.4 down", "neighbours": {"Al": "1 at 2.39, 3 at 2.65", "Ru": "3 at 2.59"}, "Bader charge": -1.0, "moment": 0.87}], "structure": {"elements, in order": "Al27Ru18Al27Ru28", "positions": [[0.0, 0.0, 6.5], [4.2186, 2.4356, 8.2223], [2.1093, 1.2178, 9.9445], [2.1093, 3.6535, 6.5], [6.328, 6.0891, 8.2223], [4.2186, 4.8713, 9.9445], [4.2186, 7.3069, 6.5], [8.4373, 9.7425, 8.2223], [6.328, 8.5247, 9.9445], [4.2186, 0.0, 6.5], [8.4373, 2.4356, 8.2223], [6.328, 1.2178, 9.9445], [6.328, 3.6535, 6.5], [10.5466, 6.0891, 8.2223], [8.4373, 4.8713, 9.9445], [8.4373, 7.3069, 6.5], [12.6559, 9.7425, 8.2223], [10.5466, 8.5247, 9.9445], [8.4373, 0.0, 6.5], [12.6559, 2.4356, 8.2223], [10.5466, 1.2178, 9.9445], [10.5466, 3.6535, 6.5], [14.7653, 6.0891, 8.2223], [12.6559, 4.8713, 9.9445], [12.6559, 7.3069, 6.5], [16.8746, 9.7425, 8.2223], [14.7653, 8.5247, 9.9445], [2.1093, 1.2178, 7.3611], [0.0, 0.0, 9.0834], [4.2186, 4.8713, 7.3611], [2.1093, 3.6535, 9.0834], [6.328, 8.5247, 7.3611], [4.2186, 7.3069, 9.0834], [6.328, 1.2178, 7.3611], [4.2186, 0.0, 9.0834], [8.4373, 4.8713, 7.3611], [6.328, 3.6535, 9.0834], [10.5466, 8.5247, 7.3611], [8.4373, 7.3069, 9.0834], [10.5466, 1.2178, 7.3611], [8.4373, 0.0, 9.0834], [12.6559, 4.8713, 7.3611], [10.5466, 3.6535, 9.0834], [14.7653, 8.5247, 7.3611], [12.6559, 7.3069, 9.0834], [-0.0129, -0.0076, 11.6657], [4.219, 2.4349, 13.1331], [1.9616, 1.1313, 15.0442], [2.1169, 3.6491, 11.675], [6.3295, 6.0788, 13.3976], [4.2187, 5.0448, 15.0447], [4.2187, 7.3218, 11.6656], [8.447, 9.7462, 13.3974], [6.4301, 8.4655, 14.9647], [4.2188, 0.0085, 11.6752], [8.4292, 2.442, 13.398], [6.4763, 1.1318, 15.0441], [6.3205, 3.6492, 11.675], [10.5469, 6.089, 13.3126], [8.315, 4.8004, 14.9504], [8.4424, 7.304, 11.6687], [12.6466, 9.7464, 13.3973], [10.5467, 8.6649, 14.9503], [8.4505, -0.0075, 11.6656], [12.6645, 2.4419, 13.3981], [10.5467, 1.3348, 14.9645], [10.5468, 3.6592, 11.6689], [14.7642, 6.0789, 13.3977], [12.7788, 4.8011, 14.9505], [12.6512, 7.304, 11.6689], [16.8747, 9.743, 13.2763], [14.6644, 8.466, 14.9647], [4.2187, 2.4355, 10.7384], [2.0734, 1.1969, 12.527], [-0.0788, -0.046, 14.2781], [6.3254, 6.085, 10.8043], [4.2188, 4.9128, 12.5272], [2.2281, 3.5848, 14.3338], [8.4396, 9.7469, 10.8042], [6.3551, 8.5091, 12.5016], [4.219, 7.3991, 14.2778], [8.4325, 2.4354, 10.8045], [6.3643, 1.1969, 12.5269], [4.219, 0.1353, 14.334], [10.5467, 6.0891, 10.7873], [8.415, 4.8582, 12.5007], [6.2096, 3.5852, 14.3339], [12.6538, 9.7469, 10.8042], [10.5468, 8.5506, 12.5006], [8.5007, 7.27, 14.2804], [12.6609, 2.4354, 10.8045], [10.5468, 1.249, 12.5016], [8.5165, -0.0458, 14.2779], [14.768, 6.085, 10.8043], [12.6786, 4.8583, 12.5009], [10.5469, 3.7263, 14.2808], [16.8747, 9.7426, 10.7804], [14.7385, 8.5092, 12.5016], [12.5932, 7.2706, 14.2806], [4.2186, 2.4378, 15.5193]]}}}, {"form": 2, "energy, eV": {"PBEsol": 0.42, "RPBE": 0.45}, "in r²SCAN": {"parts": [{"part": "Ru on Al's site", "site's depth under the top": 0.0, "moment": 1.0}, {"part": "Al adatom", "height over the top": 0.79, "straight beneath": "Al, 2.6 down", "neighbours": {"Al": "1 at 2.57, 2 at 2.66", "Ru": "4 at 2.70"}}], "the parts' distances from each other, from an antisite's lattice site": [2.56]}}], "hops, with energies likewise": [{"hop": 1, "from form": 1, "to form": 2, "moves": ["Al goes 2.45 Å, from Al's site to off the sites", "Ru goes 2.41 Å, from off the sites to Al's site"], "saddle, eV": {"r²SCAN": 1.15, "PBEsol": 1.28, "RPBE": 1.17}, "r²SCAN Vineyard prefactor from form 1, THz": 3.8}], "directions": {"in any direction": {"the hops in one period of r²SCAN's route, each in some orientation and sense": [1, 1], "limiting hop": {"r²SCAN": 1, "PBEsol": 1, "RPBE": 1}, "migration barrier, eV": {"r²SCAN": 1.15, "PBEsol": 1.28, "RPBE": 1.17, "spread": "0.12 eV, or 10% of their mean size"}, "activation energy, with its formation, eV": {"r²SCAN": 1.44, "PBEsol": 1.61, "RPBE": 1.41, "spread": "0.19 eV, or 13% of their mean size"}, "rates": {"r²SCAN unstable mode, i THz": 2.0, "r²SCAN Vineyard prefactor from form 1, in the fixed cell, THz": 3.8, "log10 of the passages over one such saddle each way, per second, over the number of defects in the lowest form": {"100 °C": {"r²SCAN": -3.0, "PBEsol": -4.6, "RPBE": -3.3, "spread": 1.6}, "300 °C": {"r²SCAN": 2.4, "PBEsol": 1.4, "RPBE": 2.3, "spread": 1.0}, "400 °C": {"r²SCAN": 3.9, "PBEsol": 3.0, "RPBE": 3.8, "spread": 0.9}}}, "log10 of the defect's own diffusion coefficient at 300 °C, in cm²/s": {"r²SCAN": -12.4, "PBEsol": -13.5, "RPBE": -12.6}, "log10 of δD, in cm³/s": {"100 °C": {"r²SCAN": -31.0, "PBEsol": -33.2, "RPBE": -30.6, "spread": 2.6}, "300 °C": {"r²SCAN": -24.2, "PBEsol": -25.7, "RPBE": -23.9, "spread": 1.8}, "400 °C": {"r²SCAN": -22.3, "PBEsol": -23.6, "RPBE": -22.1, "spread": 1.5}}, "limiting saddle, in r²SCAN": {"moving atoms": [{"element": "Al", "off the straight line": 0.12, "neighbours": {"Ru": "1 at 2.54, 1 at 2.63, 1 at 2.65, 1 at 3.19", "Al": "1 at 2.60, 1 at 2.76, 1 at 2.79"}, "Bader charge": 1.08}, {"element": "Ru", "off the straight line": 0.18, "neighbours": {"Ru": "1 at 2.38, 1 at 2.41, 1 at 2.95", "Al": "1 at 2.55, 1 at 2.65"}, "Bader charge": -0.51, "moment": 1.17}], "structure": {"elements, in order": "Al27Ru18Al27Ru28", "positions": [[0.0, 0.0, 6.5], [4.2186, 2.4356, 8.2223], [2.1093, 1.2178, 9.9445], [2.1093, 3.6535, 6.5], [6.328, 6.0891, 8.2223], [4.2186, 4.8713, 9.9445], [4.2186, 7.3069, 6.5], [8.4373, 9.7425, 8.2223], [6.328, 8.5247, 9.9445], [4.2186, 0.0, 6.5], [8.4373, 2.4356, 8.2223], [6.328, 1.2178, 9.9445], [6.328, 3.6535, 6.5], [10.5466, 6.0891, 8.2223], [8.4373, 4.8713, 9.9445], [8.4373, 7.3069, 6.5], [12.6559, 9.7425, 8.2223], [10.5466, 8.5247, 9.9445], [8.4373, 0.0, 6.5], [12.6559, 2.4356, 8.2223], [10.5466, 1.2178, 9.9445], [10.5466, 3.6535, 6.5], [14.7653, 6.0891, 8.2223], [12.6559, 4.8713, 9.9445], [12.6559, 7.3069, 6.5], [16.8746, 9.7425, 8.2223], [14.7653, 8.5247, 9.9445], [2.1093, 1.2178, 7.3611], [0.0, 0.0, 9.0834], [4.2186, 4.8713, 7.3611], [2.1093, 3.6535, 9.0834], [6.328, 8.5247, 7.3611], [4.2186, 7.3069, 9.0834], [6.328, 1.2178, 7.3611], [4.2186, 0.0, 9.0834], [8.4373, 4.8713, 7.3611], [6.328, 3.6535, 9.0834], [10.5466, 8.5247, 7.3611], [8.4373, 7.3069, 9.0834], [10.5466, 1.2178, 7.3611], [8.4373, 0.0, 9.0834], [12.6559, 4.8713, 7.3611], [10.5466, 3.6535, 9.0834], [14.7653, 8.5247, 7.3611], [12.6559, 7.3069, 9.0834], [0.0136, 0.0114, 11.6573], [4.2772, 2.4714, 13.2447], [0.4471, 2.19, 15.7046], [2.0994, 3.6503, 11.6151], [6.3273, 6.0739, 13.3495], [4.1438, 4.7738, 14.9985], [4.2145, 7.31, 11.6766], [8.4371, 9.6768, 13.3094], [6.3203, 8.6353, 14.9514], [4.2064, 0.0003, 11.6261], [8.4377, 2.4435, 13.3529], [6.177, 1.2091, 14.9864], [6.3267, 3.6512, 11.6783], [10.538, 6.0728, 13.3866], [8.4597, 4.8522, 14.9557], [8.4291, 7.3025, 11.6735], [12.6618, 9.7411, 13.3831], [10.5347, 8.556, 14.9375], [8.4395, 0.0006, 11.6764], [12.5952, 2.4801, 13.1704], [10.6453, 1.1527, 14.9877], [10.5412, 3.6469, 11.6793], [14.767, 6.1196, 13.3848], [12.681, 4.856, 14.9811], [12.6732, 7.3199, 11.6672], [16.9106, 9.7642, 13.4212], [14.8143, 8.5477, 14.9716], [4.217, 2.4354, 10.7639], [2.1115, 1.2217, 12.641], [0.1489, 0.1024, 14.2963], [6.3245, 6.0858, 10.8013], [4.1926, 4.8794, 12.5157], [2.0692, 3.6207, 14.2057], [8.434, 9.7491, 10.7858], [6.319, 8.5299, 12.4991], [4.2593, 7.281, 14.3076], [8.4357, 2.4303, 10.8015], [6.3259, 1.1992, 12.5157], [4.1378, -0.004, 14.2067], [10.5428, 6.0833, 10.8036], [8.4415, 4.8636, 12.5132], [6.3106, 3.6417, 14.3283], [12.6566, 9.7442, 10.8073], [10.5543, 8.5043, 12.4842], [8.4145, 7.306, 14.308], [12.6604, 2.4299, 10.7415], [10.5465, 1.1993, 12.5187], [8.427, 0.0498, 14.3098], [14.7668, 6.0966, 10.8014], [12.6512, 4.9025, 12.502], [10.5795, 3.6099, 14.3563], [16.8782, 9.7421, 10.8115], [14.7826, 8.5417, 12.5259], [12.65, 7.3139, 14.2826], [3.0506, 1.797, 15.376]]}}}}, "for reference, copper's adatom on (111), calculated alike": {"migration barrier, eV": {"r²SCAN": 0.05, "PBEsol": 0.05, "RPBE": 0.05}, "activation energy, with its formation, eV": {"r²SCAN": 0.94, "PBEsol": 0.99, "RPBE": 0.75}}, "doubts": ["In r²SCAN the Ru vacancy on (111) forms for under 0.15 eV, so in equilibrium this face wouldn't stay as it was cut.", "Some of these results are doubtful; see the notes after them."], "notes_on_the_results": {"doubts": ["The search found other magnetic states, lower by up to 0.07 eV in r²SCAN. Their energies are used, but their structures weren't relaxed again. r²SCAN tends to overstate metals' magnetism.", "In r²SCAN the Al adatom on (111) forms for under 0.15 eV, so in equilibrium this face wouldn't stay as it was cut.", "Among the single defects, which set the chemical potentials: The search found other magnetic states, lower by up to 0.48 eV in r²SCAN, 0.15 eV in PBEsol and 0.24 eV in RPBE. Their energies are used, but their structures weren't relaxed again. r²SCAN tends to overstate metals' magnetism."]}, "run_times": ["r²SCAN relaxation of the crystal, and its stresses in each functional, in the DFT code (2 atoms): 25 s on 16 vCPUs (AMD EPYC).", "r²SCAN relaxation of the clean face in the DFT code (11 atoms): 6 s on 16 vCPUs (AMD EPYC).", "r²SCAN relaxation (99 atoms): 17 s on 16 vCPUs (AMD EPYC).", "r²SCAN single point, with a search for lower electronic states, in the DFT code (99 atoms): 439 s on 16 vCPUs (AMD EPYC).", "PBEsol single point, with a search for lower electronic states, in the DFT code (99 atoms): 151 s on 16 vCPUs (AMD EPYC).", "RPBE single point, with a search for lower electronic states, in the DFT code (99 atoms): 211 s on 16 vCPUs (AMD EPYC).", "r²SCAN vibrations in the DFT code, 3 runs (99 to 100 atoms): 18 to 311 s each on one H200.", "search for forms and paths on a learned potential (100 atoms): 875 s on 16 vCPUs (AMD EPYC).", "r²SCAN single points on proposed structures in the DFT code, 2 runs (100 atoms): 9 to 16 s each on one H200.", "r²SCAN relaxation, 2 runs (100 atoms): 9 to 10 s each on one H200.", "r²SCAN climbing-image elastic band in the DFT code (100 atoms): 32 s on one H200.", "r²SCAN single point, with a search for lower electronic states, in the DFT code, 3 runs (100 atoms): 27 to 35 s each on one H200.", "PBEsol single point, with a search for lower electronic states, in the DFT code, 2 runs (100 atoms): 15 to 19 s each on one H200.", "RPBE single point, with a search for lower electronic states, in the DFT code, 3 runs (100 atoms): 19 to 24 s each on one H200.", "PBEsol single point, with a search for lower electronic states, in the DFT code (100 atoms): 15 s on one H100."]}